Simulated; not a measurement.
{"formula": "Sr2Ag4InSn3", "space_group": "P-4m2", "property": "relaxed structure and formation energy", "method": {"name": "r²SCAN", "program": "dft", "known_error": "On alloys and other crystals with few anions or none in our tests, it missed measured formation enthalpies by 0.05 eV per atom and volumes by 1.5% on average. Its competing phases and elements may have used any of our builds. Put on one zero, their energies agreed within 0.13 meV per atom in nine of ten, but about one magnetic run in fifty ended in another state."}, "notes": ["A learned potential took the relaxation's first steps, and DFT finished it. No distortion of lower symmetry was looked for, except any that an order of spins or orbitals brings, so the crystal may be unstable against one.", "The values with spin–orbit coupling rest on a further run, with no atom moved. All the others leave it out.", "The hull is built from a list of measured and predicted phases of these elements, in the same method. Most of those were relaxed by a learned potential and then loosely by DFT, which in a few left the potential's cell as it was.", "In our tests the cohesive energies of 22 transition metals missed by 0.4 eV per atom on average, and a compound carries its elements' errors in proportion.", "The states at the Fermi level are averaged over about 0.1 eV.", "A label such as Ag1 counts that element's sites, in the structure's order.", "The formation energy is relative to fcc Sr (ferromagnetic in r²SCAN, unlike the real metal; the moments lower that metal by about 8 meV per Sr atom), fcc Ag, tetragonal In and grey Sn.", "Our list of phases has no other structure of this formula, so none was compared.", "r²SCAN puts grey tin, the reference for Sn, about 0.1 eV per atom too far below white tin, the metal (against the real difference in Mehl et al., arXiv:2010.07168). So a metal's formation energy can be about 0.1 eV too high for each Sn atom, as our fit to measured intermetallics also finds, with a wide scatter. That changes its energy above the hull only where elemental Sn is a competing phase."], "values": {"formation_energy_eV_per_atom": -0.369, "energy_above_hull_meV_per_atom": 17, "cohesive_energy_eV_per_atom": 3.09, "band_gap_eV": 0.0, "states_at_fermi_level_per_eV_per_atom": 0.42, "unenhanced_sommerfeld_coefficient_mJ_per_K2_per_mol_of_atoms": 0.98, "density_g_per_cm3": 7.06, "volume_Å3_per_atom": 25.35, "magnetic_order": "none", "formation_energy_with_spin_orbit_eV_per_atom": -0.371, "band_gap_with_spin_orbit_eV": 0.0, "states_at_fermi_level_with_spin_orbit_per_eV_per_atom": 0.41, "dimensions_of_bonding": 3, "is_polar": false, "nearest_neighbours_Å": {"Ag–Sn": 2.71, "Ag–In": 2.84, "Sr–Sn": 3.53}, "neighbours": {"Sr": "6 Sn (4 at 3.53 and 2 at 3.82 Å), 8 Ag (4 at 3.56 and 4 at 3.68 Å) and 2 In at 3.82 Å [1 more Sn at 4.41 Å]", "Ag1 and Ag2": "4 Sn at 2.79 Å, 4 Ag at 3.28 Å and 4 Sr at 3.68 Å", "Ag3": "3 Sn (1 at 2.71 and 2 at 2.84 Å), 2 In at 2.84 Å and 4 Sr at 3.56 Å", "In": "4 Ag at 2.84 Å, 4 Sn at 3.28 Å and 4 Sr at 3.82 Å [distorted cuboctahedron]", "Sn1": "4 Ag at 2.84 Å, 4 In at 3.28 Å and 4 Sr at 3.82 Å [distorted cuboctahedron]", "Sn2": "5 Ag (1 at 2.71 and 4 at 2.79 Å) and 4 Sr at 3.53 Å"}, "lowest_mixture_of_other_formulas": [{"formula": "SrAg2Sn2", "space_group": "I4/mmm", "share_of_atoms": 0.5, "formation_energy_eV_per_atom": -0.381, "structure_is_from": "the Materials Project"}, {"formula": "SrAgIn2Sn", "space_group": "I4mm", "share_of_atoms": 0.214, "formation_energy_eV_per_atom": -0.435, "structure_is_by_analogy": true}, {"formula": "SrAgSn", "space_group": "Imm2", "share_of_atoms": 0.171, "formation_energy_eV_per_atom": -0.578, "structure_is_by_analogy": true}, {"formula": "Ag7In", "space_group": "Fm-3m", "share_of_atoms": 0.114, "formation_energy_eV_per_atom": -0.032, "structure_is_from": "Alexandria"}], "energy_above_that_mixture_meV_per_atom": 17}, "structure": {"cell": {"a": 4.635, "c": 11.8}, "sites": [["Sr", "2g", 0, 0.5, 0.2425], ["Ag", "1a", 0, 0, 0], ["Ag", "1b", 0.5, 0.5, 0], ["Ag", "2g", 0, 0.5, 0.639], ["In", "1c", 0.5, 0.5, 0.5], ["Sn", "1d", 0, 0, 0.5], ["Sn", "2g", 0, 0.5, 0.8686]], "relaxed_in": "r²SCAN", "before_relaxation": {"source": "a calculated one from the Alexandria database", "space_group": "P-4m2", "cell": {"a": 4.705, "c": 11.782}, "sites": [["Sr", "2g", 0, 0.5, 0.2415], ["Ag", "1a", 0, 0, 0], ["Ag", "1b", 0.5, 0.5, 0], ["Ag", "2g", 0, 0.5, 0.6384], ["In", "1c", 0.5, 0.5, 0.5], ["Sn", "1d", 0, 0, 0.5], ["Sn", "2g", 0, 0.5, 0.8691]]}}, "notes_on_the_results": {"notes": ["No lower state came from starting with parallel or opposed spins."]}, "run_times": {"relaxation_and_ground_state": ["The learned potential PET-MAD, first guess at the structure, which DFT may not use (10 atoms): 11 s on 4 vCPUs (Intel Xeon).", "r²SCAN single point, 8 runs (10 atoms): from 12 s (128 k-points, light settings) to 33 s (128 k-points, spin-polarised, light settings) on 4 vCPUs (AMD EPYC), summing to 3.1 min.", "r²SCAN single point, 3 runs (20 atoms, 64 k-points, spin-polarised, light settings): 17 to 26 s each on 16 vCPUs (AMD EPYC), summing to 63 s.", "r²SCAN relaxation (10 atoms, 144 k-points, 6 steps): 37 s on 4 vCPUs (AMD EPYC).", "r²SCAN relaxation (10 atoms, 384 k-points, 5 steps): 20 s on 16 vCPUs (AMD EPYC).", "r²SCAN single point with band energies (10 atoms, 196 k-points, bands at 101 k-points): 16 s on 16 vCPUs (AMD EPYC).", "r²SCAN single point with density of states (10 atoms, 147 k-points, 1,176-point k-mesh for the density of states): 18 s on 16 vCPUs (AMD EPYC).", "r²SCAN+SOC single point with density of states (10 atoms, 147 k-points, 1,176-point k-mesh for the density of states): 48 s on 16 vCPUs (AMD EPYC).", "Together these used 60 vCPU-minutes."]}}